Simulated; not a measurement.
{"material": "amorphous Zr₁O₁.₇₁N₀.₁₉ on SiGe₃", "family": "amorphous insulators on silicon, germanium and other cubic channels", "design": {"channel": "SiGe3", "host": "Zr", "guest": null, "share": 0.1, "nitrogen": 0.1}, "what": "one periodic stack of amorphous Zr₁O₁.₇₁N₀.₁₉ and SiGe₃(001), with two interfaces", "formula": "Zr42Ge64N10O85Si24", "method": "A stack is periodic, with two abrupt interfaces on SiGe₃(001), and has no native oxide, interlayer, hydrogen or fixed charge. The insulator has just enough extra anions to take the electrons of the faces' cut bonds. The channel is an unstrained, ordered cell of eight atoms, and not a random alloy. The insulator was melted and quenched between the faces by the learned potential PET-MAD, with every mass set to 25 u, under restraints that keep the channel whole, its back bonds free of anions, the anions apart and the film unpolarised. Then r²SCAN relaxed it for up to about eight steps at one k-point, with the channel's inner planes held, and lined up the two sides by the potentials at their atoms. The insulator's edges are medians over 6 cells of the glass alone, which PET-MAD quenched and r²SCAN relaxed. They are from PBE0 with 1/ε∞ of exact exchange, in one snapshot of PET-MAD's zero-point and 300 K vibrations. The channel's edges are HSE06's at r²SCAN's lattice, with the valence edge raised as spin–orbit coupling raises r²SCAN's. The code is our DFT code, but for the channel's lattice and spin–orbit shift and the glass's ε∞, which are VASP's.", "check_against_measurements": {"summary": "This method failed its check, against internal photoemission from one group on 12 channels and photoemission from seven groups on silicon. Between channels, a change in the insulator's conduction edge over the channel's valence edge was 0.68 eV off (root mean square), where 0.5 was allowed and predicting no change gives 0.70. A change of insulator was 0.69 eV off for electrons, against 0.64, and 0.87 for holes, against 0.92. Without silica, both were about twice as far off as predicting no change. Against internal photoemission, the conduction edges of insulators other than silica lay 0.5 eV too low on silicon, on average, and 0.5 eV too high on germanium. Barriers for holes were 0.7 eV too high on average, and Al₂O₃'s and HfO₂'s on silicon 0.9 to 2.3 eV too high. Nine of the alloy channels weren't compared, SiGe among them. The channel's gap, which the barrier for electrons subtracts, is unchecked, as are the density, the permittivity and the bonds.", "properties": {}}, "caveats": ["The potential feels no long-range field, and it sets where the ions near the interface end up, and so the interface's dipole. Melting eight pairs again in r²SCAN moved their mean barriers by up to 0.7 eV, and the standard errors leave that out.", "A stack has a gap if r²SCAN gives it over 0.3 eV at its one k-point. The others are averaged in, and the mean is unsound if they are the majority.", "By our own rule, a cell is partly crystallised if its cations' strongest Bragg peak is over half a perfect crystal's. Glassy ones have 0.15 to 0.4 of it, and some lie between.", "The hybrid's gaps of these glasses can miss those of real films by about 2 eV either way. Silica's is 9.9 eV against a measured 8.9 (Afanas'ev and Stesmans, 2000)."], "this_stack": {"electron_barrier_ev": 1.284, "hole_barrier_ev": 2.636, "r2scan_gap_at_one_k_point_ev": 1.234}, "mean_of_all_stacks": {"electron_barrier_ev": 1.486, "hole_barrier_ev": 2.434, "percent_with_a_gap": 100.0}, "partly_crystallised": false, "strongest_bragg_peak_of_the_cations": 0.268, "mean_atom_of_the_channel_faces": {"bonds_to_insulator_anions": 2.0, "bonds_to_insulator_cations": 0.062, "bonds_along_the_face": 0.0, "share_with_under_four_bonds": 0.0}, "largest_force_left_ev_angstrom": 0.033, "quench_ps": 13.8, "structure_from_learned_potential": {"lattice_angstrom": [[11.229, 0.0, 0.0], [0.0, 11.229, 0.0], [0.0, 0.0, 31.109]], "sites_fractional": [["Ge", 0.0267, 0.0289, 0.4598], ["Ge", 0.2398, 0.2325, 0.4555], ["Ge", 0.0212, 0.5235, 0.4403], ["Ge", 0.2258, 0.731, 0.4497], ["Ge", 0.5181, 0.0263, 0.4497], ["Ge", 0.7485, 0.2306, 0.4551], ["Ge", 0.5292, 0.5176, 0.4516], ["Ge", 0.736, 0.7338, 0.448], ["Ge", 0.3774, 0.1354, 0.4041], ["Ge", 0.3769, 0.6219, 0.4078], ["Ge", 0.8864, 0.1236, 0.4079], ["Ge", 0.8745, 0.6307, 0.4], ["Si", 0.1381, 0.3744, 0.4061], ["Si", 0.1234, 0.884, 0.4089], ["Si", 0.6355, 0.3734, 0.4084], ["Si", 0.6253, 0.8788, 0.4066], ["Si", 0.2516, 0.0003, 0.363], ["Si", 0.2552, 0.4987, 0.3619], ["Si", 0.7533, 0.0008, 0.3632], ["Si", 0.7503, 0.4967, 0.3613], ["Ge", 0.0053, 0.2545, 0.3623], ["Ge", 0.0053, 0.761, 0.3608], ["Ge", 0.5068, 0.2581, 0.3613], ["Ge", 0.5001, 0.7529, 0.3625], ["Ge", 0.1264, 0.1236, 0.3158], ["Ge", 0.3736, 0.3764, 0.3158], ["Ge", 0.1264, 0.6236, 0.3158], ["Ge", 0.3736, 0.8764, 0.3158], ["Ge", 0.6264, 0.1236, 0.3158], ["Ge", 0.8736, 0.3764, 0.3158], ["Ge", 0.6264, 0.6236, 0.3158], ["Ge", 0.8736, 0.8764, 0.3158], ["Ge", 0.0014, 0.9986, 0.2697], ["Ge", 0.2486, 0.2514, 0.2697], ["Ge", 0.0014, 0.4986, 0.2697], ["Ge", 0.2486, 0.7514, 0.2697], ["Ge", 0.5014, 0.9986, 0.2697], ["Ge", 0.7486, 0.2514, 0.2697], ["Ge", 0.5014, 0.4986, 0.2697], ["Ge", 0.7486, 0.7514, 0.2697], ["Ge", 0.3736, 0.1236, 0.2246], ["Ge", 0.3736, 0.6236, 0.2246], ["Ge", 0.8736, 0.1236, 0.2246], ["Ge", 0.8736, 0.6236, 0.2246], ["Si", 0.1264, 0.3764, 0.2246], ["Si", 0.1264, 0.8764, 0.2246], ["Si", 0.6264, 0.3764, 0.2246], ["Si", 0.6264, 0.8764, 0.2246], ["Si", 0.2486, 0.9986, 0.1805], ["Si", 0.2486, 0.4986, 0.1805], ["Si", 0.7486, 0.9986, 0.1805], ["Si", 0.7486, 0.4986, 0.1805], ["Ge", 0.0014, 0.2514, 0.1805], ["Ge", 0.0014, 0.7514, 0.1805], ["Ge", 0.5014, 0.2514, 0.1805], ["Ge", 0.5014, 0.7514, 0.1805], ["Ge", 0.1264, 0.1236, 0.1354], ["Ge", 0.3736, 0.3764, 0.1354], ["Ge", 0.1264, 0.6236, 0.1354], ["Ge", 0.3736, 0.8764, 0.1354], ["Ge", 0.6264, 0.1236, 0.1354], ["Ge", 0.8736, 0.3764, 0.1354], ["Ge", 0.6264, 0.6236, 0.1354], ["Ge", 0.8736, 0.8764, 0.1354], ["Ge", 0.9977, 0.0014, 0.087], ["Ge", 0.2494, 0.2544, 0.0898], ["Ge", 0.9968, 0.5014, 0.089], ["Ge", 0.2506, 0.7578, 0.0885], ["Ge", 0.4994, 0.9982, 0.0855], ["Ge", 0.752, 0.2557, 0.0862], ["Ge", 0.5038, 0.4976, 0.0892], ["Ge", 0.7477, 0.7564, 0.0866], ["Ge", 0.3714, 0.1346, 0.0427], ["Ge", 0.3792, 0.6255, 0.046], ["Ge", 0.874, 0.1266, 0.0383], ["Ge", 0.8791, 0.6319, 0.0429], ["Si", 0.1317, 0.3855, 0.0465], ["Si", 0.1305, 0.8864, 0.0425], ["Si", 0.64, 0.3959, 0.0415], ["Si", 0.6315, 0.8815, 0.0372], ["Si", 0.2272, 0.0345, 0.9986], ["Si", 0.2328, 0.5257, 0.0035], ["Si", 0.7278, 0.0319, 0.9909], ["Si", 0.751, 0.5321, 0.9931], ["Ge", 0.0279, 0.2511, 0.9986], ["Ge", 0.0278, 0.7376, 0.9983], ["Ge", 0.5236, 0.2522, 0.0023], ["Ge", 0.5277, 0.7177, 0.9967], ["N", 0.8994, 0.4342, 0.83], ["O", 0.5545, 0.6169, 0.5706], ["Zr", 0.6609, 0.6889, 0.8894], ["O", 0.7489, 0.7278, 0.6028], ["O", 0.6869, 0.8686, 0.7641], ["Zr", 0.4493, 0.4795, 0.5614], ["O", 0.4752, 0.5137, 0.7506], ["O", 0.5823, 0.6508, 0.651], ["O", 0.6348, 0.6267, 0.4687], ["O", 0.8362, 0.3398, 0.6002], ["Zr", 0.8648, 0.7423, 0.5533], ["Zr", 0.2309, 0.0041, 0.8307], ["Zr", 0.1886, 0.691, 0.6868], ["O", 0.415, 0.6709, 0.8133], ["O", 0.2586, 0.6244, 0.8832], ["Zr", 0.7912, 0.7741, 0.7237], ["O", 0.0145, 0.9401, 0.6395], ["Zr", 0.7861, 0.5657, 0.8036], ["Zr", 0.2265, 0.7476, 0.5605], ["Zr", 0.031, 0.805, 0.7713], ["N", 0.5568, 0.1896, 0.6582], ["Zr", 0.3857, 0.554, 0.9157], ["O", 0.5415, 0.5522, 0.8812], ["Zr", 0.5678, 0.7898, 0.5993], ["Zr", 0.1769, 0.4673, 0.6041], ["Zr", 0.2618, 0.3029, 0.8294], ["O", 0.02, 0.3159, 0.9445], ["Zr", 0.3038, 0.4485, 0.7365], ["N", 0.0595, 0.4088, 0.6531], ["O", 0.8511, 0.9207, 0.5732], ["O", 0.8728, 0.7203, 0.7806], ["O", 0.5472, 0.8386, 0.8732], ["O", 0.3126, 0.0697, 0.6726], ["Zr", 0.382, 0.2267, 0.6472], ["O", 0.1152, 0.6267, 0.4674], ["O", 0.5988, 0.3973, 0.5966], ["O", 0.8129, 0.5309, 0.6616], ["O", 0.6577, 0.0959, 0.4719], ["Zr", 0.7412, 0.9975, 0.5305], ["O", 0.8298, 0.5559, 0.5576], ["O", 0.8354, 0.2883, 0.8903], ["O", 0.5951, 0.2226, 0.8492], ["O", 0.275, 0.8445, 0.6722], ["Zr", 0.7764, 0.0237, 0.7834], ["O", 0.3523, 0.8951, 0.7975], ["O", 0.8043, 0.5911, 0.8747], ["Zr", 0.5994, 0.0452, 0.6942], ["Zr", 0.2484, 0.7198, 0.8303], ["Zr", 0.6837, 0.2354, 0.6129], ["O", 0.7906, 0.0816, 0.8454], ["O", 0.9441, 0.0061, 0.5081], ["O", 0.4694, 0.8042, 0.7341], ["O", 0.2856, 0.8699, 0.8745], ["Zr", 0.5327, 0.8234, 0.801], ["Zr", 0.0561, 0.1607, 0.7607], ["O", 0.0458, 0.0349, 0.8973], ["Zr", 0.4583, 0.2192, 0.8943], ["O", 0.7481, 0.9214, 0.6835], ["Zr", 0.7822, 0.2806, 0.8301], ["O", 0.321, 0.2524, 0.5045], ["O", 0.2722, 0.2058, 0.897], ["O", 0.6236, 0.1317, 0.9924], ["Zr", 0.9019, 0.3972, 0.5378], ["O", 0.3205, 0.3199, 0.696], ["O", 0.2901, 0.5689, 0.56], ["O", 0.8045, 0.7944, 0.4949], ["O", 0.6417, 0.6761, 0.8218], ["O", 0.0144, 0.1646, 0.6962], ["O", 0.4319, 0.0053, 0.4965], ["O", 0.0884, 0.6452, 0.8095], ["O", 0.9358, 0.4601, 0.4806], ["O", 0.4178, 0.3201, 0.7854], ["N", 0.2131, 0.9461, 0.5689], ["O", 0.1471, 0.3166, 0.7685], ["O", 0.1908, 0.0335, 0.7623], ["O", 0.898, 0.1943, 0.7865], ["O", 0.6769, 0.1233, 0.5667], ["O", 0.4594, 0.0496, 0.7379], ["Zr", 0.3169, 0.9342, 0.7293], ["N", 0.9711, 0.7918, 0.9494], ["O", 0.3685, 0.1343, 0.8293], ["Zr", 0.7085, 0.5472, 0.6108], ["O", 0.9146, 0.4854, 0.7529], ["O", 0.373, 0.1176, 0.5899], ["O", 0.586, 0.9991, 0.8168], ["N", 0.9295, 0.9514, 0.7463], ["O", 0.4987, 0.2976, 0.948], ["O", 0.824, 0.4744, 0.9541], ["O", 0.274, 0.7761, 0.5006], ["Zr", 0.3036, 0.0838, 0.5293], ["O", 0.6565, 0.6297, 0.9709], ["Zr", 0.6643, 0.995, 0.8813], ["O", 0.7747, 0.8442, 0.8748], ["Zr", 0.9151, 0.9131, 0.9122], ["O", 0.3392, 0.5921, 0.6913], ["O", 0.6859, 0.6382, 0.7351], ["O", 0.0413, 0.1542, 0.5915], ["Zr", 0.0979, 0.199, 0.9011], ["N", 0.768, 0.0001, 0.9404], ["O", 0.5199, 0.9281, 0.642], ["Zr", 0.5132, 0.647, 0.7092], ["O", 0.9846, 0.7112, 0.7027], ["O", 0.5009, 0.0451, 0.9099], ["O", 0.4805, 0.4549, 0.5], ["O", 0.1981, 0.7847, 0.7462], ["O", 0.3004, 0.9642, 0.962], ["O", 0.3844, 0.7911, 0.5918], ["O", 0.1286, 0.157, 0.8298], ["Zr", 0.4059, 0.8849, 0.9191], ["Zr", 0.9726, 0.258, 0.6355], ["Zr", 0.4883, 0.4903, 0.8172], ["Zr", 0.9167, 0.4386, 0.8987], ["O", 0.8057, 0.2664, 0.5061], ["O", 0.0388, 0.7744, 0.5581], ["O", 0.1049, 0.3707, 0.8617], ["O", 0.8164, 0.1504, 0.6507], ["O", 0.1341, 0.6183, 0.9849], ["O", 0.1553, 0.6435, 0.6245], ["O", 0.6213, 0.8819, 0.5476], ["O", 0.3363, 0.373, 0.6053], ["O", 0.3084, 0.467, 0.9643], ["O", 0.0661, 0.403, 0.5606], ["Zr", 0.9105, 0.0124, 0.6812], ["N", 0.1574, 0.1071, 0.4797], ["O", 0.3948, 0.3896, 0.8673], ["O", 0.1398, 0.5388, 0.728], ["O", 0.6628, 0.4258, 0.8076], ["N", 0.6744, 0.1359, 0.7494], ["O", 0.2649, 0.4812, 0.8033], ["O", 0.1079, 0.8693, 0.824], ["Zr", 0.9653, 0.5243, 0.6938], ["Zr", 0.0603, 0.4716, 0.797], ["Zr", 0.0314, 0.9788, 0.5758], ["O", 0.1365, 0.1367, 0.9765], ["Zr", 0.3393, 0.955, 0.622], ["Zr", 0.5184, 0.1601, 0.7878], ["N", 0.4522, 0.7198, 0.9436]]}, "structure_after_r2scan": {"lattice_angstrom": [[11.229, 0.0, 0.0], [0.0, 11.229, 0.0], [0.0, 0.0, 31.109]], "sites_fractional": [["Ge", 0.0205, 0.0222, 0.4597], ["Ge", 0.2339, 0.2286, 0.4571], ["Ge", 0.025, 0.5238, 0.4444], ["Ge", 0.2313, 0.7316, 0.4449], ["Ge", 0.5103, 0.0202, 0.4488], ["Ge", 0.7358, 0.222, 0.4521], ["Ge", 0.5183, 0.5119, 0.4522], ["Ge", 0.7251, 0.7248, 0.4484], ["Ge", 0.3719, 0.1343, 0.4048], ["Ge", 0.3765, 0.6169, 0.4053], ["Ge", 0.8824, 0.1201, 0.4081], ["Ge", 0.8719, 0.6238, 0.4033], ["Si", 0.1342, 0.3731, 0.408], ["Si", 0.1198, 0.882, 0.4086], ["Si", 0.6258, 0.3693, 0.4086], ["Si", 0.6202, 0.8734, 0.4069], ["Si", 0.2486, 0.9988, 0.3625], ["Si", 0.2512, 0.4945, 0.3611], ["Si", 0.7504, 0.9972, 0.3631], ["Si", 0.7476, 0.4934, 0.3618], ["Ge", 0.003, 0.2527, 0.3625], ["Ge", 0.0013, 0.7558, 0.3613], ["Ge", 0.502, 0.2544, 0.3605], ["Ge", 0.4989, 0.7498, 0.3611], ["Ge", 0.1264, 0.1236, 0.3158], ["Ge", 0.3736, 0.3764, 0.3158], ["Ge", 0.1264, 0.6236, 0.3158], ["Ge", 0.3736, 0.8764, 0.3158], ["Ge", 0.6264, 0.1236, 0.3158], ["Ge", 0.8736, 0.3764, 0.3158], ["Ge", 0.6264, 0.6236, 0.3158], ["Ge", 0.8736, 0.8764, 0.3158], ["Ge", 0.0014, 0.9986, 0.2697], ["Ge", 0.2486, 0.2514, 0.2697], ["Ge", 0.0014, 0.4986, 0.2697], ["Ge", 0.2486, 0.7514, 0.2697], ["Ge", 0.5014, 0.9986, 0.2697], ["Ge", 0.7486, 0.2514, 0.2697], ["Ge", 0.5014, 0.4986, 0.2697], ["Ge", 0.7486, 0.7514, 0.2697], ["Ge", 0.3736, 0.1236, 0.2246], ["Ge", 0.3736, 0.6236, 0.2246], ["Ge", 0.8736, 0.1236, 0.2246], ["Ge", 0.8736, 0.6236, 0.2246], ["Si", 0.1264, 0.3764, 0.2246], ["Si", 0.1264, 0.8764, 0.2246], ["Si", 0.6264, 0.3764, 0.2246], ["Si", 0.6264, 0.8764, 0.2246], ["Si", 0.2486, 0.9986, 0.1805], ["Si", 0.2486, 0.4986, 0.1805], ["Si", 0.7486, 0.9986, 0.1805], ["Si", 0.7486, 0.4986, 0.1805], ["Ge", 0.0014, 0.2514, 0.1805], ["Ge", 0.0014, 0.7514, 0.1805], ["Ge", 0.5014, 0.2514, 0.1805], ["Ge", 0.5014, 0.7514, 0.1805], ["Ge", 0.1264, 0.1236, 0.1354], ["Ge", 0.3736, 0.3764, 0.1354], ["Ge", 0.1264, 0.6236, 0.1354], ["Ge", 0.3736, 0.8764, 0.1354], ["Ge", 0.6264, 0.1236, 0.1354], ["Ge", 0.8736, 0.3764, 0.1354], ["Ge", 0.6264, 0.6236, 0.1354], ["Ge", 0.8736, 0.8764, 0.1354], ["Ge", 0.9975, 0.0005, 0.0879], ["Ge", 0.2491, 0.253, 0.0901], ["Ge", 0.9959, 0.4999, 0.0898], ["Ge", 0.2515, 0.7565, 0.0891], ["Ge", 0.4994, 0.9969, 0.0861], ["Ge", 0.7523, 0.2528, 0.0864], ["Ge", 0.5049, 0.4955, 0.0897], ["Ge", 0.7473, 0.7542, 0.0872], ["Ge", 0.3688, 0.1302, 0.0427], ["Ge", 0.3761, 0.6201, 0.0471], ["Ge", 0.8697, 0.1194, 0.0382], ["Ge", 0.876, 0.6273, 0.0434], ["Si", 0.1266, 0.3807, 0.0467], ["Si", 0.1273, 0.8822, 0.0439], ["Si", 0.6376, 0.3898, 0.041], ["Si", 0.6271, 0.8763, 0.0373], ["Si", 0.2237, 0.0276, 0.0], ["Si", 0.2274, 0.5228, 0.0054], ["Si", 0.7203, 0.0254, 0.9912], ["Si", 0.7477, 0.5269, 0.9936], ["Ge", 0.022, 0.243, 1.0], ["Ge", 0.0223, 0.7363, 0.0006], ["Ge", 0.5187, 0.247, 0.0025], ["Ge", 0.5208, 0.712, 0.9971], ["N", 0.8842, 0.4187, 0.8263], ["O", 0.5289, 0.5963, 0.5723], ["Zr", 0.6511, 0.6776, 0.8866], ["O", 0.7282, 0.7084, 0.6007], ["O", 0.6677, 0.8612, 0.7609], ["Zr", 0.4223, 0.4613, 0.5619], ["O", 0.4581, 0.5009, 0.7513], ["O", 0.5684, 0.6314, 0.6513], ["O", 0.6258, 0.618, 0.4705], ["O", 0.8076, 0.333, 0.6007], ["Zr", 0.8529, 0.7215, 0.5535], ["Zr", 0.2156, 0.9946, 0.8302], ["Zr", 0.1752, 0.6776, 0.692], ["O", 0.3998, 0.6606, 0.8136], ["O", 0.249, 0.6203, 0.884], ["Zr", 0.7776, 0.7594, 0.723], ["O", 0.0002, 0.9157, 0.638], ["Zr", 0.7717, 0.5539, 0.8006], ["Zr", 0.2182, 0.7393, 0.551], ["Zr", 0.0102, 0.7963, 0.7721], ["N", 0.5416, 0.1664, 0.6575], ["Zr", 0.3739, 0.5465, 0.9163], ["O", 0.5286, 0.5427, 0.8813], ["Zr", 0.5489, 0.7701, 0.5988], ["Zr", 0.153, 0.4467, 0.6109], ["Zr", 0.2433, 0.2934, 0.8305], ["O", 0.0019, 0.2997, 0.9457], ["Zr", 0.2895, 0.4288, 0.7376], ["N", 0.048, 0.3753, 0.6604], ["O", 0.8375, 0.8979, 0.5717], ["O", 0.8497, 0.7194, 0.7831], ["O", 0.5344, 0.8284, 0.8732], ["O", 0.296, 0.0516, 0.6725], ["Zr", 0.3661, 0.2078, 0.6476], ["O", 0.1208, 0.6335, 0.4673], ["O", 0.5714, 0.3771, 0.5963], ["O", 0.8027, 0.5245, 0.6592], ["O", 0.6516, 0.0869, 0.4711], ["Zr", 0.7269, 0.9725, 0.528], ["O", 0.8055, 0.5395, 0.5563], ["O", 0.8094, 0.2852, 0.8896], ["O", 0.5783, 0.2107, 0.848], ["O", 0.2564, 0.8286, 0.6724], ["Zr", 0.7609, 0.0138, 0.7824], ["O", 0.3382, 0.8841, 0.7976], ["O", 0.7925, 0.5776, 0.8726], ["Zr", 0.5857, 0.0263, 0.695], ["Zr", 0.2326, 0.7118, 0.8299], ["Zr", 0.6649, 0.2156, 0.6109], ["O", 0.7766, 0.0715, 0.8445], ["O", 0.9364, 0.9917, 0.5076], ["O", 0.451, 0.7878, 0.7337], ["O", 0.2718, 0.8635, 0.8744], ["Zr", 0.5174, 0.8135, 0.8], ["Zr", 0.038, 0.1469, 0.758], ["O", 0.0335, 0.0237, 0.9004], ["Zr", 0.4443, 0.2093, 0.8944], ["O", 0.7355, 0.907, 0.6826], ["Zr", 0.7658, 0.2706, 0.8283], ["O", 0.3089, 0.247, 0.5081], ["O", 0.2595, 0.1999, 0.8989], ["O", 0.62, 0.1281, 0.9928], ["Zr", 0.8847, 0.3859, 0.5381], ["O", 0.3131, 0.2997, 0.6977], ["O", 0.2596, 0.5582, 0.5673], ["O", 0.7892, 0.7846, 0.4968], ["O", 0.6269, 0.6671, 0.8209], ["O", 0.999, 0.1462, 0.6948], ["O", 0.4259, 0.0017, 0.4963], ["O", 0.0709, 0.6348, 0.8111], ["O", 0.9645, 0.4672, 0.4917], ["O", 0.3977, 0.3084, 0.7857], ["N", 0.1999, 0.9298, 0.5657], ["O", 0.1321, 0.3031, 0.7693], ["O", 0.1768, 0.0232, 0.7622], ["O", 0.8811, 0.1815, 0.7844], ["O", 0.6769, 0.1072, 0.5634], ["O", 0.444, 0.033, 0.7383], ["Zr", 0.3007, 0.9215, 0.7292], ["N", 0.9582, 0.7847, 0.9519], ["O", 0.3529, 0.125, 0.8311], ["Zr", 0.688, 0.5267, 0.6102], ["O", 0.8995, 0.4927, 0.7505], ["O", 0.3573, 0.0993, 0.5904], ["O", 0.5725, 0.9878, 0.8166], ["N", 0.9156, 0.9463, 0.7461], ["O", 0.4884, 0.2874, 0.948], ["O", 0.8224, 0.4744, 0.9541], ["O", 0.2897, 0.7721, 0.4957], ["Zr", 0.2929, 0.0729, 0.5287], ["O", 0.6491, 0.6234, 0.9736], ["Zr", 0.6514, 0.9847, 0.8812], ["O", 0.7623, 0.8336, 0.8758], ["Zr", 0.9033, 0.9023, 0.913], ["O", 0.3227, 0.5739, 0.6909], ["O", 0.6701, 0.625, 0.7354], ["O", 0.0233, 0.1278, 0.5923], ["Zr", 0.0856, 0.1882, 0.9025], ["N", 0.7563, 0.9921, 0.9402], ["O", 0.4994, 0.9047, 0.6424], ["Zr", 0.4968, 0.631, 0.709], ["O", 0.9664, 0.7093, 0.7082], ["O", 0.4908, 0.0355, 0.9106], ["O", 0.4558, 0.4545, 0.4998], ["O", 0.1834, 0.7716, 0.7493], ["O", 0.294, 0.9565, 0.9631], ["O", 0.3642, 0.7741, 0.5903], ["O", 0.1138, 0.1468, 0.832], ["Zr", 0.3937, 0.8748, 0.9187], ["Zr", 0.953, 0.2466, 0.6314], ["Zr", 0.472, 0.4805, 0.8178], ["Zr", 0.903, 0.4276, 0.8958], ["O", 0.7895, 0.275, 0.5017], ["O", 0.0304, 0.7487, 0.5577], ["O", 0.0856, 0.3611, 0.8645], ["O", 0.801, 0.1364, 0.6483], ["O", 0.1337, 0.6211, 0.9879], ["O", 0.0905, 0.6002, 0.6419], ["O", 0.6014, 0.8678, 0.5484], ["O", 0.313, 0.3556, 0.6076], ["O", 0.3008, 0.4626, 0.966], ["O", 0.0341, 0.3638, 0.5741], ["Zr", 0.8985, 0.9975, 0.6784], ["N", 0.1494, 0.1026, 0.4804], ["O", 0.3802, 0.3802, 0.8675], ["O", 0.126, 0.5248, 0.7309], ["O", 0.6457, 0.4166, 0.8073], ["N", 0.6558, 0.1269, 0.7495], ["O", 0.2478, 0.4704, 0.804], ["O", 0.0918, 0.8604, 0.8247], ["Zr", 0.9582, 0.5166, 0.689], ["Zr", 0.0456, 0.4646, 0.7937], ["Zr", 0.0167, 0.9589, 0.5744], ["O", 0.1312, 0.129, 0.9789], ["Zr", 0.3208, 0.9355, 0.6214], ["Zr", 0.5005, 0.1486, 0.7875], ["N", 0.4424, 0.7112, 0.9448]]}, "definitions": "The barrier for holes is the channel's valence edge less the insulator's, and that for electrons is the insulator's conduction edge less the channel's. By our own rule, the glass's valence edge passes over one filled level for every 20 anions, which in oxides usually puts it 0.2 to 0.7 eV under the highest, and with nitrogen can put it further. Its conduction edge passes over up to as many empty levels that are spread over fewer than ten atoms.", "run_times": ["r²SCAN and HSE06 on the channel's crystal in our DFT code (8 atoms): 227 s on 16 vCPUs (AMD EPYC).", "melt, quench and vibrations of the glass with PET-MAD, 6 runs (99 atoms): 1,173 to 2,043 s each on 4 vCPUs (AMD EPYC, Intel Xeon).", "r²SCAN relaxation of the glass in our DFT code, 6 runs (99 atoms): 108 to 392 s each on 16 vCPUs (AMD EPYC).", "levels of the glass in our DFT code, once with HSE06 and twice with dielectric-dependent PBE0, 6 runs (99 atoms): 217 to 528 s each on 16 vCPUs (AMD EPYC, Intel Xeon).", "melt and quench of the insulator on the channel with PET-MAD, 10 runs (225 atoms): 585 to 3,110 s each on 16 vCPUs (AMD EPYC, Intel Xeon).", "r²SCAN relaxation of the stack in our DFT code, 10 runs (225 atoms): 145 to 624 s each on 16 vCPUs (AMD EPYC, Intel Xeon)."]}